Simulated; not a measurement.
{"formula": "Ba2SnO4", "space_group": "I4/mmm", "property": "point defect", "of": {"defect": "N on O's site", "site": ["O", "4c", 0, 0.5, 0]}, "method": {"name": "r²SCAN supercell at one k-point, searched from several starting structures in PBEsol, corrected for its size, and set against HSE06's band edges", "program": "VASP 6.6.1, with our DFT code for the band edges and the permittivity, and pydefect 0.10.1 for the correction", "known_error": "Twenty-four acceptors' levels were 0.26 eV from measured ones on average, and mostly too deep; formation energies were 0.5 eV off for Schottky and Frenkel pairs, nearly all in halides, and a like calculation of neutral oxygen vacancies was 0.8 eV off."}, "notes": ["N₂ and O₂ are taken as no richer than at 1000 K and 1 bar, and all else is at 0 K.", "Each charge's spin was chosen in PBEsol, at a k-point that splits degenerate levels, so a higher one may be the true one. Only the nearest neighbours are listed, so longer bonds may be left out. HSE06 often makes so wide a gap too narrow, by a few tenths of an eV or, in the widest, by over 2 eV, so levels may lie further from one edge or both than is given, and one just inside the true gap may be missed. The edges' error also passes into the formation energies of charged states, and of those with a shallow or localised carrier.", "The remaining notes are on the crystal's structure and ground state.", "The gap in r²SCAN is typically 20 to 30% too narrow, by our tests."], "structure": {"cell": {"a": 4.159, "c": 13.311}, "sites": [["Ba", "4e", 0, 0, 0.3538], ["Sn", "2a", 0, 0, 0], ["O", "4c", 0, 0.5, 0], ["O", "4e", 0, 0, 0.1552]], "relaxed_in": "r²SCAN", "starting_structure": "a measured one from the Crystallography Open Database"}, "values": {"host_band_gap_eV": 4.37, "stable_charges": [1, 0, -1], "transition_levels": [{"charges": "+1/0", "above_valence_band_eV": 1.08, "below_conduction_band_eV": 3.29}, {"charges": "0/-1", "above_valence_band_eV": 2.3, "below_conduction_band_eV": 2.07}], "formation_energy_with_fermi_level_at_valence_band_top_eV": {"+1": 1.45, "0": 2.53, "-1": 4.83}, "formation_energy_with_fermi_level_in_mid_gap_eV": 2.53, "growth_for_these_energies": {"favours_the_defect": "most", "chemical_potentials_from_elements_at_0_K_eV": {"N": -1.03, "O": -3.58}, "in_equilibrium_with": ["N₂ gas at 1000 K and 1 bar", "solid BaO from the Materials Project", "solid BaSn₂ from the Materials Project"]}, "unpaired_electrons": {"+1": 2, "0": 1, "-1": 0}, "capture_of_a_carrier": {"charge_before": -1, "captures": "hole", "zero_phonon_line_eV": 2.3, "relaxation_energy_eV": 0.84, "mean_phonon_energy_meV": 45, "huang_rhys_factor": 18.5, "classical_barrier_to_nonradiative_capture_eV": 0.64, "emission_peak_if_radiative_eV": 1.46, "emission_width_at_300_K_eV": 0.55}}, "ground_state": {"method": "r²SCAN", "program": "our DFT code", "energy_above_hull_meV_per_atom": 0, "magnetic_order": "none"}, "notes_on_the_results": {"notes": ["Charges from +1 to −1 were calculated, in a supercell of 63 atoms whose images lie 11.1 Å apart. There, at one k-point, VASP relaxed eight defect structures with PBEsol, and then, with r²SCAN, the best at each charge that the defect held. A relaxation stops, often at its first step in the second functional, once it is predicted to gain under 4 meV more in the first or 8 meV in the second, and that gain is counted. One that runs out of steps may have up to 50 meV left. The size correction (after Kumagai and Oba) uses a static permittivity of 12.9 to 19.6 by axis. Of two sites it is on the one that is lowest at a charge of −1, by 0.28 eV in PBEsol. Its other charges were started only there, and on another site its levels may differ.", "Aligned by the mean electrostatic potential, HSE06's valence-band top lies 0.77 eV below r²SCAN's, and its conduction-band bottom 0.16 eV above r²SCAN's, whose gap is 3.44 eV with the supercell's settings. These values leave out spin–orbit coupling, which hardly changes the ground state's gap. Unless it is said below, a deep level stays put while those edges move, so its depth changes by that edge's shift.", "At a charge of −1, it has 2 Sn at 2.04 Å and 4 Ba at 2.82 Å, where O had 2 Sn at 2.08 Å and 4 Ba at 2.85 Å. At a charge of 0, with one unpaired electron and 70% of the atoms' spin on one N, it has 2 Sn at 2.09 Å and 4 Ba at 2.87 Å, where O had 2 Sn at 2.08 Å and 4 Ba at 2.85 Å. At a charge of +1, with two unpaired electrons and 67% of the atoms' spin on one N, it has 2 Sn at 2.16 Å and 4 Ba at 2.93 Å, where O had 2 Sn at 2.08 Å and 4 Ba at 2.85 Å.", "At a charge of −1 the defect can capture a hole from the valence-band top, which frees 2.30 eV. The atoms then move, by 1.9 amu^½ Å in mass-weighted distance, and give 0.84 eV to phonons, so the emission peaks at 1.46 eV. Of that relaxation, 0.36 eV is the correction for the cell's size, mostly for the ions' polarisation beyond it. The motion and its forces are only those within the cell. By the forces that set off that motion, the phonons' mean energy is 45 meV, and so the Huang–Rhys factor is 18. That makes the band 0.46 eV wide at half its height in the cold, and 0.55 eV at 300 K. The two states' parabolas cross 0.64 eV up, which is the classical barrier to capture without light. Any error in HSE06's gap passes into these energies. Stiff modes rule the phonons' mean energy, so the Huang–Rhys factor is a lower bound. The hole is taken from its band's edge, though by this method it first traps itself in this crystal, by 0.44 eV, which would lower the zero-phonon line by as much. In our tests in GaN, this method's emission peaks were 0.15 to 0.9 eV too low."]}, "run_times": {"this_property": ["Our DFT code, r²SCAN single point (7 atoms, 72 k-points): 4 s on 4 vCPUs (Intel Xeon).", "Our DFT code, HSE06 single point with band energies (7 atoms, 75 k-points, bands at 4 k-points): 42 s on 16 vCPUs (Intel Xeon).", "Our DFT code, r²SCAN single point with band energies (7 atoms, 147 k-points, bands at 4 k-points): 4 s on 4 vCPUs (Intel Xeon).", "Our DFT code, r²SCAN DFPT Γ-point phonons, permittivity and Born charges with their ground state (7 atoms, 72 k-points, 72-point k-mesh for the field's response in a reduced basis): 4.4 min on 4 vCPUs (Intel Xeon).", "pydefect, finite-size charge corrections, 9 runs: 2 to 3 s each on 4 vCPUs (AMD EPYC), summing to 19 s.", "Its runs, timed or not, include those on the perfect crystal, and any on an element, but not those behind its hull of competing phases."]}}